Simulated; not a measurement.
{"formula": "Ag2CdSiS4", "space_group": "I-42m", "property": "phonon spectrum", "method": {"name": "harmonic phonons by finite displacements in r²SCAN", "program": "The DFT code for the forces and phonopy 4.13 for the interpolation, with our own scripts for the force constants and sums", "known_error": "In our tests of r²SCAN on insulators without moments, the highest optical frequency at Γ, without any longitudinal shift, was typically 1.3% from the measured one (91 crystals) and the entropy at 298 K 1.2% (62), with nine in ten within about 6 and 4%, but one soft polar mode was 30% too low."}, "notes": ["The force constants are from frozen waves at 4 distinct wavevectors, on a superlattice that is at least 11 Å across.", "The LO–TO splitting is from Born charges and ε∞ found by perturbation theory with r²SCAN.", "The optical frequencies at Γ are without the shift of the longitudinal modes.", "The sums over the modes are given whether or not the crystal survives to each temperature, and leave out anharmonicity and thermal expansion.", "An instability between the calculated wavevectors could be missed, as could a weak one to a uniform strain.", "The Debye temperature is that of a Debye spectrum with the same mean frequency, and can lie far from the usual one, which rests on the sound waves.", "The dispersion's lines are in the reciprocal axes of the conventional cell, and run from Γ up to the wave that doubles the primitive cell. A point with * is interpolated, which is least sure for the lowest branches, and can make a real mode imaginary. At ζ = 0 the longitudinal modes have their shift for that direction.", "Wavevectors q are in the reciprocal axes of the conventional cell.", "The remaining notes are on the crystal's structure and ground state.", "r²SCAN puts Cu's and Ag's filled d levels too high, so such a compound's gap is typically 0.6 to 1.1 eV too narrow, and can close."], "caution": "The crystal's structure or ground state is in some doubt; see the notes after the results.", "values": {"has_imaginary_modes": false, "highest_frequency_cm-1": 532, "optical_frequencies_at_gamma_cm-1": [36, 36, 53, 63, 63, 81, 154, 154, 155, 229, 238, 238, 262, 262, 277, 281, 294, 388, 474, 474, 505], "highest_longitudinal_frequency_at_gamma_cm-1": 532, "frequencies_at_zone_boundary_cm-1": {"q = (1/2, 0, 1/2)": [27, 31, 40, 45, 53, 61, 78, 87, 105, 159, 170, 178, 211, 219, 236, 251, 267, 274, 282, 302, 386, 488, 492, 508], "q = (1/2, 1/2, 0)": [27, 38, 42, 43, 49, 54, 61, 73, 95, 169, 184, 191, 191, 225, 230, 233, 267, 284, 285, 297, 388, 489, 496, 515], "q = (0, 0, 1)": [30, 30, 31, 39, 39, 66, 66, 68, 95, 160, 173, 173, 232, 232, 242, 257, 257, 267, 278, 292, 386, 479, 479, 532]}, "dispersion_cm-1": {"(ζ, 0, 0)": {"ζ = 0": [0, 0, 0, 36, 36, 53, 63, 63, 81, 154, 155, 175, 229, 238, 239, 262, 270, 277, 281, 294, 388, 474, 505, 509], "ζ = 1/4*": [23, 30, 40, 40, 49, 57, 68, 72, 83, 153, 163, 176, 220, 227, 236, 264, 264, 276, 284, 299, 387, 480, 500, 508], "ζ = 1/2*": [26, 29, 43, 47, 49, 64, 76, 88, 103, 160, 171, 177, 210, 219, 236, 252, 267, 274, 283, 302, 386, 487, 499, 502], "ζ = 3/4*": [28, 29, 37, 47, 47, 68, 70, 77, 98, 158, 174, 178, 223, 230, 232, 256, 264, 269, 278, 297, 385, 482, 489, 518], "ζ = 1": [30, 30, 31, 39, 39, 66, 66, 68, 95, 160, 173, 173, 232, 232, 242, 257, 257, 267, 278, 292, 386, 479, 479, 532]}, "(ζ, ζ, 0)": {"ζ = 0": [0, 0, 0, 36, 36, 53, 63, 63, 81, 154, 155, 175, 229, 238, 239, 262, 270, 277, 281, 294, 388, 474, 505, 509], "ζ = 1/8*": [19, 26, 36, 37, 47, 51, 63, 69, 82, 155, 159, 174, 224, 232, 237, 260, 267, 277, 282, 300, 388, 478, 503, 507], "ζ = 1/4*": [29, 40, 41, 45, 48, 55, 62, 84, 91, 159, 170, 171, 211, 225, 234, 250, 267, 280, 284, 304, 387, 486, 498, 506], "ζ = 3/8*": [30, 38, 43, 43, 51, 59, 62, 77, 94, 166, 177, 183, 198, 228, 230, 235, 268, 284, 284, 301, 388, 492, 493, 511], "ζ = 1/2": [27, 38, 42, 43, 49, 54, 61, 73, 95, 169, 184, 191, 191, 225, 230, 233, 267, 284, 285, 297, 388, 489, 496, 515]}, "(0, 0, ζ)": {"ζ = 0": [0, 0, 0, 36, 36, 53, 63, 63, 81, 154, 154, 166, 229, 238, 238, 262, 262, 277, 281, 298, 388, 474, 474, 532], "ζ = 1/4*": [14, 14, 30, 36, 36, 51, 63, 63, 81, 157, 157, 165, 231, 238, 238, 262, 262, 276, 280, 297, 387, 475, 475, 532], "ζ = 1/2*": [23, 23, 38, 38, 44, 54, 64, 64, 83, 163, 163, 164, 235, 236, 236, 260, 260, 273, 279, 295, 387, 477, 477, 532], "ζ = 3/4*": [28, 28, 35, 39, 39, 65, 65, 66, 90, 161, 170, 170, 234, 234, 240, 258, 258, 269, 278, 293, 386, 478, 478, 532], "ζ = 1": [30, 30, 31, 39, 39, 66, 66, 68, 95, 160, 173, 173, 232, 232, 242, 257, 257, 267, 278, 292, 386, 479, 479, 532]}}, "density_of_states": {"bin_width_cm-1": 40, "percent_of_modes": [12, 20, 6, 2, 11, 13, 12, 8, 0, 4, 0, 1, 11, 1]}, "mean_frequency_cm-1": 205, "mean_frequency_by_element_cm-1": {"Ag": 67, "Cd": 92, "Si": 378, "S": 260}, "debye_temperature_of_the_mean_frequency_K": 394, "widest_gap_cm-1": 85, "branch_groups": [{"branches": 9, "range_cm-1": [0, 105], "kinetic_energy_percent": {"Ag": 59, "Cd": 28, "S": 11}}, {"branches": 10, "range_cm-1": [152, 285], "kinetic_energy_percent": {"S": 80}}, {"branches": 1, "range_cm-1": [292, 304], "kinetic_energy_percent": {"S": 89}}, {"branches": 1, "range_cm-1": [385, 389], "kinetic_energy_percent": {"S": 99}}, {"branches": 3, "range_cm-1": [474, 532], "kinetic_energy_percent": {"Si": 63, "S": 37}}], "zero_point_energy_meV_per_atom": 38.2, "vibrational_free_energy_meV_per_atom": {"50 K": 37, "100 K": 31, "200 K": 9, "298 K": -22, "600 K": -160, "1000 K": -402}, "vibrational_entropy_J_per_K_mol_atoms": {"50 K": 7.0, "100 K": 14.7, "200 K": 26.6, "298 K": 35.1, "600 K": 51.5, "1000 K": 64.0}, "isochoric_heat_capacity_J_per_K_mol_atoms": {"50 K": 8.4, "100 K": 14.0, "200 K": 20.0, "298 K": 22.3, "600 K": 24.2, "1000 K": 24.7}, "isochoric_specific_heat_at_298_K_J_per_g_K": 0.369, "mean_on_site_force_constant_N_per_m": {"Ag": 46, "Cd": 84, "Si": 279, "S": 150}, "rms_displacement_along_one_axis_at_298_K_Å": {"Ag": 0.189, "Cd": 0.14, "Si": 0.1, "S": 0.125}, "rms_displacement_along_one_axis_at_0_K_Å": {"Ag": 0.057, "Cd": 0.048, "Si": 0.049, "S": 0.054}, "rms_displacement_by_axis_at_298_K_Å": {"Ag": {"c": 0.161, "perpendicular to c": 0.202}, "Cd": {"c": 0.154, "perpendicular to c": 0.132}, "Si": {"c": 0.103, "perpendicular to c": 0.098}, "S": {"c": 0.123, "perpendicular to c": 0.127}}}, "structure": {"cell": {"a": 5.548, "c": 11.576}, "sites": [["Ag", "4d", 0, 0.5, 0.25], ["Cd", "2a", 0, 0, 0], ["Si", "2b", 0, 0, 0.5], ["S", "8i", 0.2173, 0.2173, 0.3884]], "relaxed_in": "r²SCAN", "starting_structure": "a calculated one, made by putting other elements into a structure from the Materials Project or the Crystallography Open Database and relaxing it with the learned potential PET-OMat"}, "ground_state": {"method": "r²SCAN", "program": "dft", "energy_above_hull_meV_per_atom": 14, "magnetic_order": "none"}, "notes_on_the_results": {"notes": ["The zone's boundary is listed only where a wave doubles the cell. The softest mode there has 70% of its kinetic energy on Ag, 17% on Cd and 13% on S. Ag moves furthest.", "The remaining notes are on the crystal's structure and ground state.", "The crystal lies 14 meV per atom above another structure of this formula, one built by analogy with a form of Li₂CdSiS₄, in space group Pmn2_1."]}, "run_times": {"this_property": ["r²SCAN single point, 11 runs (8 atoms, 128 k-points): 18 to 31 s each on 4 vCPUs (AMD EPYC), summing to 4.9 min.", "r²SCAN single point, 24 runs (16 atoms, 64 k-points): 11 to 20 s each on 16 vCPUs (AMD EPYC), summing to 6.2 min.", "r²SCAN DFPT permittivity and Born charges with their ground state (8 atoms, 75 k-points, further k-points of its own for the field's response): 55 s on 4 vCPUs (AMD EPYC).", "phonopy, phonon spectrum and thermal properties from given force constants (8 atoms): 3 s on 4 vCPUs (AMD EPYC).", "phonopy, phonon density of states from given force constants (8 atoms): 3 s on 4 vCPUs (AMD EPYC).", "phonopy, phonon dispersion from given force constants (8 atoms): 2 s on 4 vCPUs (AMD EPYC).", "Together these used 2.0 vCPU-hours."]}}